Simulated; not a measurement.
{"formula": "CaYRh2", "space_group": "P4/mmm", "property": "electric field gradients and quadrupole couplings", "method": {"name": "r²SCAN", "program": "dft", "known_error": "In our tests on 74 crystals, 83 quadrupole couplings of various elements lay typically 10% from the measured ones, and within 25% four times in five, though small ones can be far off."}, "notes": ["The gradients are for atoms at rest. Vzz is the tensor's principal value of largest size. A coupling is the size of eQVzz/h, for the isotope's tabulated quadrupole moment Q (Stone, IAEA, INDC(NDS)-0833, 2021)."], "caution": "Some of these results are doubtful; see the notes after them.", "structure": {"cell": {"a": 4.794, "c": 3.411}, "sites": [["Ca", "1a", 0, 0, 0], ["Y", "1c", 0.5, 0.5, 0], ["Rh", "2e", 0, 0.5, 0.5]], "relaxed_in": "r²SCAN", "starting_structure": "a calculated one from the Alexandria database"}, "values": {"sites": {"Ca": {"Vzz_1e21_V_per_m2": 0.04, "asymmetry": 0.0, "Vzz_axis": "along c", "isotope": "43Ca", "quadrupole_coupling_size_MHz": 0.043, "highest_NQR_line_MHz": 0.009}, "Y": {"Vzz_1e21_V_per_m2": -0.72, "asymmetry": 0.0}, "Rh": {"Vzz_1e21_V_per_m2": -2.7, "asymmetry": 0.84}}}, "ground_state": {"method": "r²SCAN", "program": "dft", "energy_above_hull_meV_per_atom": 40, "magnetic_order": "none"}, "notes_on_the_results": {"notes": ["At Y and Rh, a coarser mesh of k-points may change the gradient by up to a quarter, or by 0.04 × 10²¹ V/m² where it is small.", "Where the asymmetry is near 1, Vzz's sign and axis say little.", "The remaining notes are on the crystal's structure and ground state.", "Another structure of this formula, one from Alexandria in space group P4/mmm too but with its atoms arranged differently, lies 21 meV per atom below the crystal."]}, "run_times": {"this_property": ["r²SCAN single point with electric field gradients (4 atoms, 12,716 k-points): 31 s on 16 vCPUs (Intel Xeon).", "r²SCAN single point with electric field gradients (4 atoms, 4,896 k-points): 19 s on 4 vCPUs (AMD EPYC).", "Together these used 9.5 vCPU-minutes."]}}